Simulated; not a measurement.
{"formula": "HgNiO", "space_group": "Cmmm", "property": "magnetocrystalline anisotropy and orbital moments", "method": {"name": "r²SCAN with spin–orbit coupling, by second variation with a local stand-in for r²SCAN's exchange–correlation kernel in the spins' response", "program": "dft", "known_error": "On 20 ferromagnetic metals in our tests, given their measured structures and orders, it had the measured easy direction for 15 and the anisotropy constant within a factor of two for 10, but another order can reverse its sign."}, "notes": ["These values belong to the calculated collinear order, which may well not be the real one, and another order would have others.", "The finest k-mesh has 6,912 points, with 39 empty bands and a smearing of 0.1 eV.", "The remaining notes are on the crystal's structure and ground state.", "Without a U, r²SCAN can turn an insulating oxide or halide with moments into a metal.", "r²SCAN can give a metal moments that are too large, or that the real one lacks, and can choose the wrong order."], "caution": "The crystal's structure or ground state is in some doubt; see the notes after the results.", "values": {"anisotropy_constant_MJ_per_m3": null}, "structure": {"cell": {"a": 3.796, "b": 4.076, "c": 5.905}, "sites": [["Hg", "2a", 0, 0, 0], ["Ni", "2d", 0, 0, 0.5], ["O", "2c", 0.5, 0, 0.5]], "relaxed_in": "r²SCAN", "starting_structure": "a calculated one from the Alexandria database"}, "ground_state": {"method": "r²SCAN", "program": "dft", "energy_above_hull_meV_per_atom": 307, "magnetic_order": "ferromagnetic", "kind_of_order_is_decided_in_this_method": false}, "notes_on_the_results": {"notes": ["None of the figures below is given as a value, since it is an oxide or a halide that comes out as a metal, which is often false and then spoils the anisotropy.", "Spin–orbit coupling is added to the collinear state by second variation. In r²SCAN the spin moments within atomic spheres are Ni 1.12, O 0.18 μB. The net spin moment gives μ₀M = 0.34 T.", "The easiest direction comes out as a. Spins along [0 0.02 1] cost 0.129 meV per magnetic atom more, and along [0 1 −0.01], the hardest, 0.156. The barrier between the first two is K = 0.45 MJ/m³, to within about 0.09 from the k-points and their smearing.", "Orbital moments within atomic spheres, in second variation, with the spins along a and then along [0 0.02 1], and positive where parallel to the atom's spin: Ni 0.067 and 0.086; O 0.004 and −0.001 μB.", "The remaining notes are on the crystal's structure and ground state.", "The crystal's relaxation began in space group C2/m with 3 atoms in the primitive cell, and ended within 0.03 Å of the higher symmetry of space group Cmmm.", "The magnetic order is undecided, since the lowest states are too close to rank with confidence."]}, "run_times": {"this_property": ["r²SCAN single point with force-theorem magnetic anisotropy (3 atoms, 864 k-points, spin-polarised): 1.7 min on 4 vCPUs (Intel Xeon).", "r²SCAN single point with force-theorem magnetic anisotropy (3 atoms, 864 k-points, 6,912-point k-mesh for the non-self-consistent bands, spin-polarised): 43 s on 16 vCPUs (AMD EPYC).", "pymatgen, Ewald sums of magnetic dipoles: 1 s on 4 vCPUs (AMD EPYC).", "Together these used 18 vCPU-minutes."]}}